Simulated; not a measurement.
{"formula": "C18H17N3O2", "space_group": "P-1", "property": "relaxed structure and formation energy", "method": {"name": "r²SCAN+rVV10", "program": "dft", "known_error": "On molecular and organic crystals with hydrogen in our tests, none with a Hubbard U, it put 14 formation energies 0.1 eV per atom below their measured enthalpies, and made volumes 5% too small, on average. Its competing phases and elements may have used any of our builds. Put on one zero, their energies agreed within 0.13 meV per atom in nine of ten, but about one magnetic run in fifty ended in another state."}, "notes": ["The hull is built from a list of measured and predicted phases of these elements, in the same method. Most of those were relaxed by a learned potential and then loosely by DFT, which in a few left the potential's cell as it was.", "The formation energy leaves out zero-point energy, which matters with so much hydrogen.", "The cohesive energy is relative to free atoms, and not to free molecules.", "An organic compound can lie far above the hull and still keep, since its bonds change only over high barriers.", "The groups are judged by their atoms' distances, and leave out bonds to metals.", "A label such as C1 counts that element's sites, in the structure's order.", "The formation energy is relative to graphite, H₂ molecules, O₂ molecules and N₂ molecules.", "Our list of phases has no other structure of this formula, so none was compared.", "In a crystal of molecules, the gap in r²SCAN+rVV10 was typically 35 to 45% narrower than by G₀W₀ in our tests."], "values": {"formation_energy_eV_per_atom": -0.017, "energy_above_hull_meV_per_atom": 288, "cohesive_energy_eV_per_atom": 4.98, "band_gap_eV": 2.28, "gap_is_direct": false, "least_direct_gap_eV": 2.3, "density_g_per_cm3": 1.36, "volume_Å3_per_atom": 9.36, "magnetic_order": "none", "covalent_groups_of_non_metals_per_formula_unit": {"C18H17N3O2": 1}, "dimensions_of_bonding": 0, "is_polar": false, "nearest_neighbours_Å": {"C–H": 1.08, "O–N": 1.23, "C–N": 1.28, "C–C": 1.38}, "neighbours": {"C1": "1 N at 1.28 Å and 2 C at 1.46 and 1.49 Å", "C2, C4, C9, C11, C12, C13, C16, C17 and C18": "1 H at 1.08 to 1.09 Å and 2 C at 1.38 to 1.40 Å (C–C–C 118 to 121°)", "C3 and C5": "1 H at 1.08 to 1.09 Å, 1 N at 1.46 to 1.47 Å and 2 C at 1.47 to 1.51 Å", "C6 and C7": "3 C at 1.40 to 1.47 Å", "C8": "2 C at 1.39 Å and 1 N at 1.45 Å", "C10": "2 N at 1.47 and 1.50 Å and 2 C at 1.52 and 1.53 Å", "C14 and C15": "3 H at 1.09 Å and 1 C at 1.52 to 1.53 Å", "H1, H2, H3, H4, H5, H6, H7, H8, H9, H10, H11, H12, H13, H14, H15, H16 and H17": "1 C at 1.08 to 1.09 Å", "O1 and O2": "1 N at 1.23 Å", "N1": "2 C at 1.28 and 1.47 Å (109° apart)", "N2": "2 O at 1.23 Å (123° apart) and 1 C at 1.45 Å", "N3": "3 C (1 at 1.46, 1 at 1.47 and 1 at 1.50 Å)"}, "lowest_mixture_of_other_formulas": [{"formula": "C", "share_of_atoms": 0.425}, {"formula": "NH3·H2O", "space_group": "Pbca", "share_of_atoms": 0.35, "formation_energy_eV_per_atom": -0.675}, {"formula": "CH4", "space_group": "I-43m", "share_of_atoms": 0.125, "formation_energy_eV_per_atom": -0.258, "structure_is_from": "the Materials Project"}, {"formula": "NH3", "space_group": "P2_13", "share_of_atoms": 0.1, "formation_energy_eV_per_atom": -0.365, "structure_is_from": "the Materials Project"}], "energy_above_that_mixture_meV_per_atom": 288}, "structure": {"cell": {"a": 9.073, "b": 9.4, "c": 10.033, "alpha": 104.61, "beta": 94.28, "gamma": 112.78}, "sites": [["C", "2i", -0.0131, 0.35, 0.1862], ["C", "2i", 0.0714, 0.8996, 0.2466], ["C", "2i", 0.0659, 0.5158, 0.2894], ["C", "2i", 0.0908, 0.0518, 0.325], ["C", "2i", 0.1132, 0.6489, 0.2214], ["C", "2i", 0.142, 0.8143, 0.3039], ["C", "2i", 0.1758, 0.7712, 0.8179], ["C", "2i", 0.1803, 0.1171, 0.4615], ["C", "2i", 0.2228, 0.9335, 0.8961], ["C", "2i", 0.2417, 0.4571, 0.1485], ["C", "2i", 0.2358, 0.8853, 0.4401], ["C", "2i", 0.2829, 0.729, 0.7407], ["C", "2i", 0.2547, 0.0365, 0.5201], ["C", "2i", 0.3039, 0.5154, 0.027], ["C", "2i", 0.3551, 0.3991, 0.2156], ["C", "2i", 0.3728, 0.0507, 0.8951], ["C", "2i", 0.4338, 0.8477, 0.7408], ["C", "2i", 0.4786, 1.0087, 0.8171], ["H", "2i", 0.0005, 0.8447, 0.1403], ["H", "2i", 0.0358, 0.1188, 0.2833], ["H", "2i", 0.0453, 0.5413, 0.3961], ["H", "2i", 0.0595, 0.6128, 0.111], ["H", "2i", 0.1394, 0.9658, 0.9556], ["H", "2i", 0.2481, 0.6037, 0.6806], ["H", "2i", 0.2291, 0.565, 0.9819], ["H", "2i", 0.2934, 0.8203, 0.4824], ["H", "2i", 0.3036, 0.4148, 0.9439], ["H", "2i", 0.3248, 0.0918, 0.6261], ["H", "2i", 0.3157, 0.3727, 0.3102], ["H", "2i", 0.3502, 0.2885, 0.1431], ["H", "2i", 0.4082, 0.1756, 0.9558], ["H", "2i", 0.4283, 0.6086, 0.0635], ["H", "2i", 0.4045, 0.8987, 0.1838], ["H", "2i", 0.48, 0.492, 0.2434], ["H", "2i", 0.5163, 0.8148, 0.6803], ["O", "2i", 0.137, 0.3479, 0.4895], ["O", "2i", 0.2547, 0.3211, 0.6715], ["N", "2i", 0.0798, 0.3214, 0.1028], ["N", "2i", 0.192, 0.2721, 0.5464], ["N", "2i", 0.2306, 0.5883, 0.2626]], "relaxed_in": "r²SCAN+rVV10", "before_relaxation": {"source": "a measured one from the Crystallography Open Database", "space_group": "P-1", "cell": {"a": 9.535, "b": 9.539, "c": 10.093, "alpha": 103.89, "beta": 92.05, "gamma": 113.5}, "sites": [["C", "2i", 0.002, 0.3582, 0.19], ["C", "2i", 0.0739, 0.8944, 0.2507], ["C", "2i", 0.0767, 0.5195, 0.2894], ["C", "2i", 0.0913, 0.0423, 0.3262], ["C", "2i", 0.1196, 0.6512, 0.22], ["C", "2i", 0.1475, 0.8138, 0.3005], ["C", "2i", 0.1566, 0.7576, 0.81], ["C", "2i", 0.1836, 0.1101, 0.453], ["C", "2i", 0.2069, 0.9155, 0.8852], ["C", "2i", 0.2434, 0.4649, 0.1413], ["C", "2i", 0.2428, 0.8871, 0.4268], ["C", "2i", 0.2559, 0.7109, 0.7332], ["C", "2i", 0.2606, 0.0356, 0.5045], ["C", "2i", 0.2972, 0.5224, 0.0167], ["C", "2i", 0.353, 0.4077, 0.2017], ["C", "2i", 0.3548, 0.0239, 0.8834], ["C", "2i", 0.4047, 0.8217, 0.7336], ["C", "2i", 0.4525, 0.9777, 0.8081], ["H", "2i", 0.008, 0.841, 0.163], ["H", "2i", 0.036, 0.096, 0.293], ["H", "2i", 0.06, 0.54, 0.384], ["H", "2i", 0.074, 0.623, 0.124], ["H", "2i", 0.136, 0.947, 0.943], ["H", "2i", 0.22, 0.606, 0.679], ["H", "2i", 0.226, 0.563, 0.976], ["H", "2i", 0.297, 0.834, 0.458], ["H", "2i", 0.307, 0.44, 0.949], ["H", "2i", 0.318, 0.073, 0.584], ["H", "2i", 0.321, 0.38, 0.287], ["H", "2i", 0.359, 0.321, 0.13], ["H", "2i", 0.389, 0.138, 0.94], ["H", "2i", 0.399, 0.602, 0.05], ["H", "2i", 0.451, 0.952, 0.194], ["H", "2i", 0.458, 0.491, 0.223], ["H", "2i", 0.471, 0.793, 0.682], ["O", "2i", 0.1277, 0.3295, 0.4873], ["O", "2i", 0.2695, 0.3187, 0.6523], ["N", "2i", 0.0888, 0.3299, 0.103], ["N", "2i", 0.1965, 0.2645, 0.5357], ["N", "2i", 0.2333, 0.5915, 0.2544]]}}, "measured": ["The calculation began from the structure of COD 2205380 (Dyakonenko et al., Acta Crystallographica E, 2005, doi:10.1107/S1600536805004484)."], "notes_on_the_results": {"notes": ["DFT reaches this structure both by itself and after a learned potential has taken the relaxation's first steps. No distortion of lower symmetry was looked for, except any that an order of spins or orbitals brings, so the crystal may be unstable against one.", "Its volume ends 7% smaller than in the measured structure from which it began. The calculation leaves out thermal and zero-point expansion.", "The strongest bonds, judged by their lengths, form separate C₁₈H₁₇O₂N₃ groups, and the shortest contact between those is H–H at 2.06 Å. Between atoms other than H it is C–O at 3.02 Å.", "No moments survive from a start with parallel spins.", "The band gap is indirect, from the zone-boundary point k = (0, 0, 0.5) to the zone-boundary point k = (0.5, −0.5, 0.5). The least direct gap lies at a point near k = (−0.15, 0.42, 0.38). Here k is in the reciprocal axes of the conventional cell."]}, "run_times": {"relaxation_and_ground_state": ["The learned potential PET-MAD, first guess at the structure, which DFT may not use (80 atoms): 39 s on 4 vCPUs (Intel Xeon).", "r²SCAN+rVV10 single point, 2 runs (80 atoms, spin-polarised): 20 s (12 k-points) and 21 s (18 k-points) on 16 vCPUs (AMD EPYC).", "r²SCAN+rVV10 relaxation, 5 runs (80 atoms): from 11 s (12 k-points, 2 steps) to 59 s (8 k-points, 21 steps) on 16 vCPUs (AMD EPYC), summing to 3.1 min.", "r²SCAN+rVV10 single point with band energies, 2 runs (80 atoms, 18 k-points): 30 s (bands at 46 k-points) and 33 s (bands at 70 k-points) on 16 vCPUs (AMD EPYC).", "Together these used 80 vCPU-minutes."]}}